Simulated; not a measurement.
{"formula": "K2LiScF6", "space_group": "Fm-3m", "property": "electric field gradients and quadrupole couplings", "method": {"name": "r²SCAN", "program": "dft", "known_error": "In our tests on 74 crystals, 83 quadrupole couplings of various elements lay typically 10% from the measured ones, and within 25% four times in five, though small ones can be far off."}, "notes": ["The gradients are for atoms at rest. Vzz is the tensor's principal value of largest size.", "The remaining notes are on the crystal's structure and ground state.", "The gap of a halide in r²SCAN is typically 25 to 35% too narrow, by our tests."], "values": {"sites": {"K": {"Vzz_1e21_V_per_m2": 0.0}, "Li": {"Vzz_1e21_V_per_m2": 0.0}, "Sc": {"Vzz_1e21_V_per_m2": 0.0}, "F": {"Vzz_1e21_V_per_m2": 2.42, "asymmetry": 0.0, "Vzz_axis": "along ⟨100⟩ (along its bonds to Li and Sc)"}}}, "structure": {"cell": {"a": 8.115}, "sites": [["K", "8c", 0.25, 0.25, 0.25], ["Li", "4a", 0, 0, 0], ["Sc", "4b", 0.5, 0.5, 0.5], ["F", "24e", 0.2523, 0, 0]], "relaxed_in": "r²SCAN", "starting_structure": "a calculated one from the Materials Project"}, "ground_state": {"method": "r²SCAN", "program": "dft", "energy_above_hull_meV_per_atom": 0, "magnetic_order": "none"}, "notes_on_the_results": {"notes": ["Among the atoms of F, Vzz lies along 3 different directions.", "By Löwdin's projections, F's p orbital along the axis of Vzz holds 1.88 electrons, and the two across it 1.92 each on average. These counts move charge from anions to cations, so they compare only between sites with like neighbours, and to about 0.03 electron. In our tests an imbalance of under 0.2 electron followed the gradient poorly."]}, "run_times": {"this_property": ["r²SCAN single point with electric field gradients (10 atoms, 7×7×7 k-mesh): 5 s on 4 vCPUs (AMD EPYC).", "r²SCAN single point (10 atoms, 7×7×7 k-mesh): 6 s on 4 vCPUs (AMD EPYC).", "Together these used 44 vCPU-seconds."]}}